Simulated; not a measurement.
{"formula": "Ta9VO25", "space_group": "I-4", "property": "point defect", "of": {"defect": "O vacancy", "site": ["O", "8g", 0.1767, 0.7833, 0.0066]}, "method": {"name": "r²SCAN supercell at one k-point, searched from several starting structures in PBEsol, corrected for its size, and set against HSE06's band edges", "program": "VASP 6.6.1, with our DFT code for the band edges and the permittivity, and pydefect 0.10.1 for the correction", "known_error": "Seven anion vacancies' levels were 0.6 eV from measured ones on average; formation energies were 0.5 eV off for Schottky and Frenkel pairs, nearly all in halides, and a like calculation of neutral oxygen vacancies was 0.8 eV off."}, "notes": ["In such a compound of Ta and V, HSE06's gap may be too wide as well as too narrow, and the levels' depths err with it. The edges' error also passes into the formation energies of charged states, and of those with a shallow or localised carrier.", "The remaining notes are on the crystal's structure and ground state.", "In our tests on thirteen oxides of pentavalent V, the gap in r²SCAN was from 13% narrower than the measured one to 30% wider, and more often wider."], "caution": "Some of these results are doubtful; see the notes after them.", "values": {"host_band_gap_eV": 4.05, "stable_charges": [2, 1, 0], "further_charges_may_be_stable": true, "transition_levels": [{"charges": "+2/+1", "above_valence_band_eV": 3.12, "below_conduction_band_eV": 0.93, "kind": "electron localised at the defect"}, {"charges": "+1/0", "above_valence_band_eV": null, "below_conduction_band_eV": null}], "formation_energy_with_fermi_level_at_valence_band_top_eV": {"+2": -4.32, "+1": -1.21, "0": null}, "formation_energy_with_fermi_level_in_mid_gap_eV": -0.27, "growth_for_these_energies": {"favours_the_defect": "most", "chemical_potentials_from_elements_at_0_K_eV": {"O": -2.6}, "in_equilibrium_with": ["solid Ta₂O₅ (structure by analogy)", "solid TaVO₄ from the Materials Project"]}, "opposite_growth": {"chemical_potentials_from_elements_at_0_K_eV": {"O": -1.1}, "in_equilibrium_with": ["O₂ gas at 1000 K and 1 bar"], "adds_to_formation_energy_eV": 1.5}, "unpaired_electrons": {"+2": 0, "+1": 1}, "capture_of_a_carrier": {"charge_before": 1, "captures": "hole", "zero_phonon_line_eV": 3.12, "relaxation_energy_eV": 1.04, "mean_phonon_energy_meV": 90, "huang_rhys_factor": 11.5, "classical_barrier_to_nonradiative_capture_eV": 1.03, "emission_peak_if_radiative_eV": 2.07, "emission_width_at_300_K_eV": 0.75}}, "structure": {"cell": {"a": 15.734, "c": 3.828}, "sites": [["Ta", "2a", 0, 0, 0], ["Ta", "8g", 0.1033, 0.2201, 0.9984], ["Ta", "8g", 0.1184, 0.6764, 0.997], ["V", "2c", 0, 0.5, 0.25], ["O", "2b", 0, 0, 0.5], ["O", "8g", 0.0114, 0.7211, 0.9954], ["O", "8g", 0.052, 0.1157, 0], ["O", "8g", 0.0563, 0.4275, 0.4885], ["O", "8g", 0.1128, 0.2524, 0.4975], ["O", "8g", 0.1475, 0.6585, 0.5024], ["O", "8g", 0.1767, 0.7833, 0.0066]], "relaxed_in": "r²SCAN", "starting_structure": "a calculated one from the Materials Project"}, "ground_state": {"method": "r²SCAN", "program": "our DFT code", "energy_above_hull_meV_per_atom": 0, "magnetic_order": "none"}, "notes_on_the_results": {"notes": ["Charges from +2 to 0 were calculated, in a supercell of 105 atoms whose images lie 11.5 Å apart. There, at one mean-value k-point, away from Γ, VASP relaxed seven defect structures with PBEsol, and then, with r²SCAN, the best at each charge that the defect held. A relaxation stops, often at its first step in the second functional, once it is predicted to gain under 4 meV more in the first or 8 meV in the second, and that gain is counted. One that runs out of steps may have up to 50 meV left. The size correction (after Kumagai and Oba) uses a static permittivity of 35 to 55 by axis. Of three sites it is on the one that is lowest at a charge of +2, by 0.21 and 0.28 eV in PBEsol. Its other charges were started only there, and on another site its levels may differ. Of the seven sites that O has, only three were calculated.", "Aligned by the mean electrostatic potential, HSE06's valence-band top lies 0.70 eV below r²SCAN's, and its conduction-band bottom 0.35 eV above r²SCAN's, whose gap is 3.00 eV with the supercell's settings. These values leave out spin–orbit coupling, which hardly changes the ground state's gap. Unless it is said below, a deep level stays put while those edges move, so its depth changes by that edge's shift.", "At the level (+2/+1) the electron is localised on a single V (one with 4 O neighbours). Its energy is taken from the orbital that it fills, in the distorted cell with that orbital empty, since r²SCAN would spread it out, and moves with the conduction-band bottom from r²SCAN to HSE06. The level (+1/0) isn't given: a further electron may well be held like the one before it, but this method can't show how deeply. It isn't known whether the defect can turn negative.", "At a charge of +2, its 2 nearest Ta (at first 1.91 Å away) move about 0.4 Å outwards. At a charge of +1 the defect has the localised electron. 74% of its orbital is on one V, with 7% on one O nearby. The V's 4 bonds to O, of 1.68 to 1.79 Å, lengthen by between 0.04 and 0.08 Å.", "At a charge of +1 the defect can capture a hole from the valence-band top, which frees 3.12 eV. The atoms then move, by 2.4 amu^½ Å in mass-weighted distance, and give 1.04 eV to phonons, so the emission peaks at 2.07 eV. Of that relaxation, 0.36 eV is the correction for the cell's size, mostly for the ions' polarisation beyond it. The motion and its forces are only those within the cell. By the forces that set off that motion, the phonons' mean energy is 90 meV, and so the Huang–Rhys factor is 12. That makes the band 0.72 eV wide at half its height in the cold, and 0.75 eV at 300 K. The two states' parabolas cross 1.0 eV up, which is the classical barrier to capture without light. Any error in HSE06's gap passes into these energies. Stiff modes rule the phonons' mean energy, so the Huang–Rhys factor is a lower bound. The hole is taken from its band's edge, though by this method it first traps itself in this crystal, by 0.59 eV, which would lower the zero-phonon line by as much. In our tests in GaN, this method's emission peaks were 0.15 to 0.9 eV too low.", "By this method an electron also traps itself in the perfect crystal, by 0.65 eV, so no more than the rest of its depth binds it to the defect.", "These numbers aren't settled, and are only for information. With the Fermi level at the valence-band top, the formation energy came out at 2.83 eV or less at a charge of 0. A bound isn't a run's energy, but that of the next charge with a weakly bound carrier added.", "O₂ is taken as no richer than at 1000 K and 1 bar, and all else is at 0 K. With the Fermi level less than 2.16 eV above the valence-band top its energy is below zero, so it would form until it had pushed the Fermi level back."]}, "run_times": {"this_property": ["Our DFT code, r²SCAN single point (35 atoms, 24 k-points): 26 s on 4 vCPUs (AMD EPYC).", "Our DFT code, HSE06 single point with band energies (35 atoms, 24 k-points, bands at 3 k-points): 5.2 min on 16 vCPUs (AMD EPYC).", "Our DFT code, r²SCAN single point with band energies (35 atoms, 40 k-points, bands at 4 k-points): 15 s on 16 vCPUs (AMD EPYC).", "Our DFT code, r²SCAN DFPT Γ-point phonons, permittivity and Born charges with their ground state (35 atoms, 24 k-points, further k-points of its own for the field's response): 2.6 min on 16 vCPUs (AMD EPYC).", "Our DFT code, r²SCAN DFPT Γ-point phonons with their ground state (35 atoms, 80 k-points): 4.8 min on 16 vCPUs (AMD EPYC).", "pydefect, finite-size charge corrections, 10 runs: 2 to 6 s each on 4 vCPUs (AMD EPYC), summing to 34 s.", "Its runs, timed or not, include those on the perfect crystal, and any on an element, but not those behind its hull of competing phases."]}}